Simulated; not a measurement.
{"formula": "Ir2S3", "space_group": "Pbcn", "property": "point defect", "of": {"defect": "Se on S's site", "site": ["S", "8d", 0.1502, 0.1093, 0.391]}, "method": {"name": "HSE06 supercell at one k-point, with the atoms held where r²SCAN left them after a search in PBEsol, and corrected for its size", "program": "VASP 6.6.1, with our DFT code for the band gap and the permittivities, and pydefect 0.10.1 for the correction", "known_error": "This sort of defect wasn't checked systematically, but donors' levels deeper than 0.1 eV were 0.3 eV from measured ones on average, and anion vacancies' 0.5 eV."}, "notes": ["An electron that might trap itself beside it wasn't sought. Only the nearest neighbours are listed, so longer bonds may be left out."], "caution": "Some of these results are doubtful; see the notes after them.", "structure": {"cell": {"a": 8.502, "b": 6.027, "c": 6.167}, "sites": [["Ir", "8d", 0.1078, 0.2493, 0.0297], ["S", "4c", 0, 0.5452, 0.25], ["S", "8d", 0.1502, 0.1093, 0.391]], "relaxed_in": "r²SCAN", "starting_structure": "a calculated one from the Materials Project"}, "values": {"host_band_gap_eV": 1.78, "stable_charges": [0], "transition_levels": []}, "ground_state": {"method": "r²SCAN", "program": "our DFT code", "energy_above_hull_meV_per_atom": 0, "magnetic_order": "none"}, "notes_on_the_results": {"notes": ["Charges from +2 to −2 were calculated, in a supercell of 80 atoms whose images lie 12.1 Å apart. There, at one mean-value k-point, away from Γ, VASP relaxed 14 defect structures with PBEsol, and then, with r²SCAN, the best at each charge that the defect held. A relaxation stops, often at its first step in the second functional, once it is predicted to gain under 4 meV more in the first or 8 meV in the second, and that gain is counted. One that runs out of steps may have up to 50 meV left. The size correction (after Kumagai and Oba) uses a static permittivity of 16.7 to 18.4 by axis. Of two sites it is on the one that is lowest at a charge of 0, by 0.14 eV in PBEsol. Its other charges were started only there, and on another site its levels may differ.", "VASP then ran HSE06 on one of the defect's structures and on the perfect cell, with the atoms held. Those are the states that were stable in r²SCAN or might become so, and the hybrid hasn't tested any other charge. The valence-band top is the perfect cell's highest level, moved by r²SCAN's step from its k-point to the true top, and the gap of 1.8 eV is HSE06's by our DFT code. These values leave out spin–orbit coupling, which narrows the ground state's gap by 0.04 eV.", "The defect is neutral at every Fermi level, with no level found in the gap. No positive state was found to be stable in the gap. No negative state was found to be stable in the gap.", "Counting from the valence-band top, the study from r²SCAN's energies, in the same gap, has no level in the gap.", "At a charge of 0, it has 4 Ir at 2.42 to 2.47 Å, where S had 4 Ir at 2.35 to 2.41 Å.", "Another form of this crystal is 1 meV per atom lower, so this one may be unstable to a distortion that this supercell can't hold.", "The remaining notes are on the crystal's structure and ground state.", "At its size, the gap in r²SCAN is typically 20 to 40% too narrow, by our tests, and can be under half the real one."]}, "run_times": {"this_property": ["Our DFT code, r²SCAN single point (20 atoms, 36 k-points): 16 s on 4 vCPUs (AMD EPYC).", "Our DFT code, HSE06 single point with band energies (20 atoms, 64 k-points, bands at 3 k-points): 4.0 min on 16 vCPUs (AMD EPYC).", "Our DFT code, r²SCAN single point with band energies (20 atoms, 64 k-points, bands at 4 k-points): 18 s on 4 vCPUs (AMD EPYC).", "Our DFT code, r²SCAN DFPT Γ-point phonons, permittivity and Born charges with their ground state (20 atoms, 72 k-points, further k-points of its own for the field's response): 2.4 min on 16 vCPUs (AMD EPYC).", "pydefect, finite-size charge corrections, 12 runs: 2 to 3 s each on 4 vCPUs, summing to 29 s.", "Its runs, timed or not, include those on the perfect crystal, and the semilocal search for the defect's structures."]}}